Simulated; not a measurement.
{"formula": "Na2MnHfTe4", "space_group": "P2/m", "property": "band gap", "method": {"name": "HSE06, without phonons or spin–orbit coupling, but for the values that name the coupling", "program": "dft", "known_error": "In our tests on eight chalcogenides of divalent manganese, HSE06 missed the measured gap by 0.3 eV on average, and was about 1 eV too narrow in the one oxide."}, "notes": ["Whether the gap is direct is judged in the zone of the magnetic cell, which is twice as large as the crystal's primitive cell and folds its bands.", "HSE06 can hold up moments and open a false gap in a compound that is really a metal, as many with one d electron or a mixed valence are.", "That is with the moments along c, and is only an estimate, since a magnet's band edges may be other states in the two methods.", "The remaining notes are on the crystal's structure and ground state.", "r²SCAN+rVV10 can choose the wrong magnetic order, or give one to a crystal that really has none."], "caution": "The crystal's structure or ground state is in some doubt; see the notes after the results.", "values": {"band_gap_eV": 0.69, "gap_type": "indirect, but nearly direct", "least_direct_gap_eV": 0.71, "band_gap_with_spin_orbit_eV": 0.66}, "structure": {"cell": {"a": 7.28, "b": 4.162, "c": 7.759, "beta": 108.16}, "sites": [["Na", "1a", 0, 0, 0], ["Na", "1e", 0.5, 0.5, 0], ["Mn", "1f", 0, 0.5, 0.5], ["Hf", "1g", 0.5, 0, 0.5], ["Te", "2m", 0.2397, 0, 0.7153], ["Te", "2n", 0.2637, 0.5, 0.2767]], "relaxed_in": "r²SCAN+rVV10", "starting_structure": "a calculated one from the Alexandria database"}, "ground_state": {"method": "r²SCAN+rVV10", "program": "dft", "energy_above_hull_meV_per_atom": 22, "band_gap_eV": 0.26, "band_gap_with_spin_orbit_eV": 0.24, "magnetic_order": "antiferromagnetic"}, "notes_on_the_results": {"notes": ["The gap with spin–orbit coupling is HSE06's, less the 0.03 eV that the coupling takes from the gap in r²SCAN+rVV10 on this structure.", "The coupling changes the ground state's gap by at most a third, and on average narrows its direct gaps by under a third of the least one, so the bands are taken not to be inverted by it.", "The remaining notes are on the crystal's structure and ground state.", "Calculated moments can open a gap as narrow as this crystal's in one that is really a metal, as r²SCAN's do in TaSe₂, though a real gap may also be wider."]}, "run_times": {"this_property": ["HSE06 single point with band energies, 4 runs (16 atoms, 20 k-points, spin-polarised): from 1.7 min (bands at 10 k-points) to 2.6 min (bands at 9 k-points) on 16 vCPUs (Intel Xeon), summing to 8.8 min.", "PBEsol+U single point, 2 runs (16 atoms, 6 k-points, spin-polarised): 12 to 16 s each on 4 vCPUs (Intel Xeon).", "PBEsol+U search for the lowest filling of the orbitals (16 atoms, 6 k-points, spin-polarised, light settings): 12 s on 4 vCPUs (Intel Xeon).", "Together these used 2.4 vCPU-hours."]}}